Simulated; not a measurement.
{"formula": "YTl3", "space_group": "Pm-3m", "property": "dilute substitutional solute", "of": {"solute": "Cu"}, "method": {"name": "r²SCAN supercell, relaxed in a fixed cell and corrected for its strain", "program": "dft", "known_error": "In pure non-magnetic metals, plain r²SCAN missed 22 measured heats of solution by 0.13 eV on average and up to 0.5, 32 changes of volume by 0.6 Å³ and up to 3.8, with transition metals' the worst, and 18 bindings with a vacancy by 0.07 eV and up to 0.2, and all three heats at saturation were 0.3 to 0.7 eV too high; no compound was checked."}, "notes": ["One atom of Cu took the place of one of Tl or Y in a supercell of 48 atoms that repeats every 11.6 Å, and the atoms were relaxed in the fixed cell. Each of two unlike sites was calculated.", "The values leave out spin–orbit coupling."], "caution": "The crystal's structure or ground state is in some doubt; see the notes after the results.", "structure": {"cell": {"a": 4.732}, "sites": [["Y", "1a", 0, 0, 0], ["Tl", "3c", 0, 0.5, 0.5]], "relaxed_in": "r²SCAN", "starting_structure": "a measured one from the Crystallography Open Database"}, "values": {"replaces": "Tl", "heat_of_solution_from_its_element_eV": 0.74, "chemical_potential_of_the_replaced_atom_for_that_heat_from_its_element_eV": -0.07, "heat_of_solution_at_saturation_eV": 0.78, "change_of_volume_Å3_per_solute_atom": -14.6, "strongest_binding_with_a_neighbouring_vacancy_that_is_not_rare_at_that_chemical_potential_eV": -0.02, "that_vacancy_is_of": "Tl"}, "ground_state": {"method": "r²SCAN", "program": "dft", "energy_above_hull_meV_per_atom": 0, "magnetic_order": "none"}, "notes_on_the_results": {"notes": ["Its heat of solution on Tl is 0.74 eV, counted from fcc Cu (space group Fm-3m). That is for the growth of the host that favours the solute most, with a chemical potential, counted from the element at 0 K, of −0.07 eV for Tl, in equilibrium with solid Y₃Tl₅ from the Materials Project. The heat would be 1.61 eV on Y, in the growth that favours each. So those differences needn't be site preferences. The Cu prefers the site of Tl to that of Y by 1.08 eV where the host is grown poorest in Tl, and the site of Tl to that of Y by 0.79 eV where it is poorest in Y. At saturation the heat on Tl is 0.78 eV, with chemical potentials, counted from the elements at 0 K, of −0.03 eV for Cu and −0.07 eV for Tl, in equilibrium with solid YCu₅ from the Materials Project and solid Y₃Tl₅ from the Materials Project. The higher the heat at saturation, the less dissolves.", "With the Cu on Tl, relaxing moves the nearest atoms: 4 Y by 0.01 Å outwards; 8 Tl by 0.15 Å inwards. The Cu stays on the site, and as nearest neighbours has 8 Tl at 3.19 Å and 4 Y at 3.35 Å. By the cell's stress and the host's bulk modulus, each atom of Cu would shrink the crystal by 14.6 Å³, or 55% of a mean atom's volume. For the fixed cell's strain, 0.02 eV has been taken off its energy there. The Cu has next to no moment.", "On Y the Cu would change the volume by +6.4 Å³, ends 1.69 Å off the site, and has 4 Tl at 2.63 Å and 1 Y at 3.02 Å.", "Its binding energy with a vacancy of Tl at 3.35 Å is −0.02 eV, which is too little to tell from none. There the Cu, which is on Tl, moves 0.14 Å away from the empty site. With other neighbours it is 0.08 eV for Y at 3.35 Å. Each is counted from the solute and the vacancy in cells of their own, with every cell corrected for its strain. A lone vacancy takes 0.52 eV on Tl and 1.08 eV on Y, in the growth for which the heat of solution is given. A kind that takes over 0.3 eV more than the cheapest is rare, and its binding doesn't count. In the cell that gives the binding of −0.02 eV, one Tl lies 5.8 Å away, about as far as the supercell reaches, yet its bond to one Tl, which is 5.8 Å from the defect, goes from 3.35 to 3.45 Å. So the distortion may be that of the defect and its copies together, and a lone one's may differ.", "No site between the atoms was calculated. Each cell was relaxed again after the Cu, or a lone vacancy's neighbour, had been pushed 0.3 Å off its place, so that no symmetry could hold it. That lowered the cell's energy by 0.41 eV for the lone Cu on Y, and the results above are for that form. A lower form may still have been missed. Zero-point motion and the entropy of vibrations are left out.", "The remaining notes are on the crystal's structure and ground state.", "Learned potentials relaxed some other structures of this formula and put them higher, and DFT didn't calculate them, so one may still be lower.", "Spin–orbit coupling takes the ground state's density of states at the Fermi level from 0.49 to 0.60 per eV per atom."]}, "run_times": {"this_property": ["Choice of a supercell: 2 s on 16 vCPUs (AMD EPYC).", "r²SCAN single point, 3 runs (4 atoms, 1,500 k-points): 27 to 29 s each on 4 vCPUs (Intel Xeon), summing to 84 s.", "r²SCAN single point, 12 runs: from 45 s (47 atoms, 18 k-points, spin-polarised) to 7.5 min (48 atoms, 5×5×5 k-mesh) on 16 vCPUs, summing to 32 min.", "r²SCAN relaxation in a fixed cell, 19 runs (18 k-points): from 42 s (48 atoms, 4 steps) to 3.0 min (48 atoms, 9 steps) on 16 vCPUs (Intel Xeon), summing to 27 min.", "Together these used 16 vCPU-hours.", "Its runs, timed or not, include those on the perfect crystal, but not any shared ones behind its elements' energies and its competing phases."]}}